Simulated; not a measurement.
{"material": "amorphous Ga₀.₉Sc₀.₁O₀.₉₁N₀.₃₉ on 4H-SiC", "family": "amorphous insulators on GaN and silicon carbide", "design": {"channel": "4H-SiC", "host": "Ga", "guest": "Sc", "share": 0.1, "nitrogen": 0.3}, "what": "one periodic stack of amorphous Ga₀.₉Sc₀.₁O₀.₉₁N₀.₃₉ and 4H-SiC(0001), with two interfaces", "formula": "Ga46Sc5C120H24N23O54Si120", "method": "Quenched from the melt with the learned potential PET-MAD, and partly relaxed in r²SCAN with the channel's inner planes held. The barriers use this stack's line-up, HSE06 edges for the channel, and dielectric-dependent PBE0 edges for the vibrating glass. The channel is two mirrored halves, whose backs are capped with hydrogen and face each other across a gap.", "check_against_measurements": {"summary": "Barriers for holes were compared with 18 photoemission values from three groups, mostly of simple oxides on GaN. A change of insulator within one group's values was 0.63 eV off, against 1.03 eV for predicting no change, but among the metal oxides alone it was hardly better than predicting no change. Barriers for electrons failed the same check (1.6 eV off, no better than no change), and oxynitrides, the interface's own dipole and the other properties are unchecked.", "properties": {"barrier for holes": {"bar": "missed, with an error in a change of 0.63 eV, where 0.5 was allowed and predicting no change gives 1.03", "least_change_taken_as_resolved": "0.65 eV"}}, "failed": {"barrier for electrons": "an error in a change of 1.63 eV, against a bar of 0.50 and 1.60 for predicting no change"}}, "known_limit": "Against 12 measured cases on GaN and SiC, ten of this method's conduction edges were within about 0.8 eV, as often high as low. MgO's was about 3 eV too low, and that of an oxide of Al and Ti 1.5 eV too high. So a change in the barrier for electrons between insulators was no better than predicting none.", "caveats": ["By our own rule, a cell is partly crystallised if its cations' strongest Bragg peak is over half a perfect crystal's. Glassy ones have 0.15 to 0.4 of it, and some lie between.", "The hybrid's gaps of these glasses can miss those of real films by about 2 eV either way. Silica's is 9.9 eV against a measured 8.9 (Afanas'ev and Stesmans, 2000), and MgO's barriers on GaN are 2.3 eV for holes and 0.1 for electrons, against a measured 1.2 and 2.8 (Supardan and colleagues, 2019)."], "quench_ps": 13.8, "partly_crystallised": false, "strongest_bragg_peak_of_the_cations": 0.283, "barriers_ev": {"electrons": -1.209, "holes": 1.647}, "r2scan_gap_at_one_k_point_ev": 1.809, "largest_force_left_ev_angstrom": 0.057, "structure_from_learned_potential": {"lattice_angstrom": [[9.228, 5.328, 0.0], [-9.228, 5.328, 0.0], [0.0, 0.0, 45.789]], "sites_fractional": [["Si", 0.9932, 0.4927, 0.6028], ["Si", 0.1641, 0.835, 0.5994], ["Si", 0.0039, 0.0086, 0.5967], ["Si", 0.1752, 0.3401, 0.5991], ["Si", 0.3372, 0.6722, 0.5983], ["Si", 0.3331, 0.168, 0.5975], ["Si", 0.5022, 0.5072, 0.5968], ["Si", 0.6711, 0.8416, 0.5994], ["Si", 0.5022, 0.0023, 0.5973], ["Si", 0.6588, 0.3331, 0.5995], ["Si", 0.8314, 0.6682, 0.5986], ["Si", 0.8335, 0.1689, 0.5996], ["C", 0.1633, 0.6649, 0.5872], ["C", 0.3332, 0.0, 0.5848], ["C", 0.1704, 0.1721, 0.5837], ["C", 0.336, 0.5064, 0.5839], ["C", 0.5033, 0.8369, 0.5843], ["C", 0.498, 0.3366, 0.5842], ["C", 0.6697, 0.6737, 0.5846], ["C", 0.8347, 0.0045, 0.5846], ["C", 0.6679, 0.1709, 0.5851], ["C", 0.8314, 0.4999, 0.5863], ["C", 0.9988, 0.8358, 0.5851], ["C", 0.0023, 0.3342, 0.5861], ["Si", 0.1652, 0.6655, 0.5447], ["Si", 0.333, 0.9996, 0.5436], ["Si", 0.1674, 0.168, 0.5431], ["Si", 0.3333, 0.5009, 0.5432], ["Si", 0.5007, 0.8337, 0.5434], ["Si", 0.4998, 0.3338, 0.5434], ["Si", 0.6675, 0.6683, 0.5435], ["Si", 0.8332, 0.0008, 0.5435], ["Si", 0.6674, 0.1679, 0.5438], ["Si", 0.8334, 0.4996, 0.5445], ["Si", 0.9996, 0.8333, 0.5436], ["Si", 0.0003, 0.3337, 0.5444], ["C", 0.1667, 0.5, 0.5299], ["C", 0.3333, 0.8333, 0.5299], ["C", 0.1667, 1.0, 0.5299], ["C", 0.3333, 0.3333, 0.5299], ["C", 0.5, 0.6667, 0.5299], ["C", 0.5, 0.1667, 0.5299], ["C", 0.6667, 0.5, 0.5299], ["C", 0.8333, 0.8333, 0.5299], ["C", 0.6667, 1.0, 0.5299], ["C", 0.8333, 0.3333, 0.5299], ["C", 0.0, 0.6667, 0.5299], ["C", 0.0, 0.1667, 0.5299], ["Si", 0.1667, 0.5, 0.4885], ["Si", 0.3333, 0.8333, 0.4885], ["Si", 0.1667, 1.0, 0.4885], ["Si", 0.3333, 0.3333, 0.4885], ["Si", 0.5, 0.6667, 0.4885], ["Si", 0.5, 0.1667, 0.4885], ["Si", 0.6667, 0.5, 0.4885], ["Si", 0.8333, 0.8333, 0.4885], ["Si", 0.6667, 1.0, 0.4885], ["Si", 0.8333, 0.3333, 0.4885], ["Si", 0.0, 0.6667, 0.4885], ["Si", 0.0, 0.1667, 0.4885], ["C", 0.1667, 0.6667, 0.4747], ["C", 0.3333, 0.0, 0.4747], ["C", 0.1667, 0.1667, 0.4747], ["C", 0.3333, 0.5, 0.4747], ["C", 0.5, 0.8333, 0.4747], ["C", 0.5, 0.3333, 0.4747], ["C", 0.6667, 0.6667, 0.4747], ["C", 0.8333, 0.0, 0.4747], ["C", 0.6667, 0.1667, 0.4747], ["C", 0.8333, 0.5, 0.4747], ["C", 0.0, 0.8333, 0.4747], ["C", 0.0, 0.3333, 0.4747], ["Si", 0.1667, 0.6667, 0.4335], ["Si", 0.3333, 0.0, 0.4335], ["Si", 0.1667, 0.1667, 0.4335], ["Si", 0.3333, 0.5, 0.4335], ["Si", 0.5, 0.8333, 0.4335], ["Si", 0.5, 0.3333, 0.4335], ["Si", 0.6667, 0.6667, 0.4335], ["Si", 0.8333, 0.0, 0.4335], ["Si", 0.6667, 0.1667, 0.4335], ["Si", 0.8333, 0.5, 0.4335], ["Si", 0.0, 0.8333, 0.4335], ["Si", 0.0, 0.3333, 0.4335], ["C", 1.0, 0.5, 0.4199], ["C", 0.1667, 0.8333, 0.4199], ["C", 0.0, 0.0, 0.4199], ["C", 0.1667, 0.3333, 0.4199], ["C", 0.3333, 0.6667, 0.4199], ["C", 0.3333, 0.1667, 0.4199], ["C", 0.5, 0.5, 0.4199], ["C", 0.6667, 0.8333, 0.4199], ["C", 0.5, 1.0, 0.4199], ["C", 0.6667, 0.3333, 0.4199], ["C", 0.8333, 0.6667, 0.4199], ["C", 0.8333, 0.1667, 0.4199], ["Si", 1.0, 0.5, 0.3785], ["Si", 0.1667, 0.8333, 0.3785], ["Si", 0.0, 0.0, 0.3785], ["Si", 0.1667, 0.3333, 0.3785], ["Si", 0.3333, 0.6667, 0.3785], ["Si", 0.3333, 0.1667, 0.3785], ["Si", 0.5, 0.5, 0.3785], ["Si", 0.6667, 0.8333, 0.3785], ["Si", 0.5, 1.0, 0.3785], ["Si", 0.6667, 0.3333, 0.3785], ["Si", 0.8333, 0.6667, 0.3785], ["Si", 0.8333, 0.1667, 0.3785], ["C", 0.1667, 0.6667, 0.3648], ["C", 0.3333, 0.0, 0.3648], ["C", 0.1667, 0.1667, 0.3648], ["C", 0.3333, 0.5, 0.3648], ["C", 0.5, 0.8333, 0.3648], ["C", 0.5, 0.3333, 0.3648], ["C", 0.6667, 0.6667, 0.3648], ["C", 0.8333, 0.0, 0.3648], ["C", 0.6667, 0.1667, 0.3648], ["C", 0.8333, 0.5, 0.3648], ["C", 0.0, 0.8333, 0.3648], ["C", 0.0, 0.3333, 0.3648], ["H", 0.1667, 0.6667, 0.3414], ["H", 0.3333, 0.0, 0.3414], ["H", 0.1667, 0.1667, 0.3414], ["H", 0.3333, 0.5, 0.3414], ["H", 0.5, 0.8333, 0.3414], ["H", 0.5, 0.3333, 0.3414], ["H", 0.6667, 0.6667, 0.3414], ["H", 0.8333, 0.0, 0.3414], ["H", 0.6667, 0.1667, 0.3414], ["H", 0.8333, 0.5, 0.3414], ["H", 0.0, 0.8333, 0.3414], ["H", 0.0, 0.3333, 0.3414], ["Si", 0.9977, 0.4965, 0.9983], ["Si", 0.1621, 0.8355, 0.9994], ["Si", 0.9957, 0.9995, 0.0001], ["Si", 0.1625, 0.3325, 0.0032], ["Si", 0.3303, 0.6682, 0.9993], ["Si", 0.3287, 0.1688, 0.9984], ["Si", 0.4966, 0.5023, 0.9986], ["Si", 0.6644, 0.8357, 0.0006], ["Si", 0.4995, 0.0011, 0.9978], ["Si", 0.6666, 0.3358, 0.9999], ["Si", 0.829, 0.6664, 0.9993], ["Si", 0.8315, 0.1653, 0.0001], ["C", 0.1632, 0.668, 0.0127], ["C", 0.3323, 0.0026, 0.0122], ["C", 0.1646, 0.1651, 0.0142], ["C", 0.332, 0.5021, 0.0138], ["C", 0.4978, 0.8357, 0.0133], ["C", 0.4969, 0.3345, 0.0124], ["C", 0.6627, 0.6671, 0.0131], ["C", 0.831, 0.9999, 0.0143], ["C", 0.6642, 0.1669, 0.0129], ["C", 0.8326, 0.5012, 0.0133], ["C", 0.9966, 0.8331, 0.0135], ["C", 0.9962, 0.3322, 0.0146], ["Si", 0.1658, 0.6669, 0.0543], ["Si", 0.3335, 0.0007, 0.0543], ["Si", 0.1667, 0.1658, 0.0552], ["Si", 0.3338, 0.5011, 0.055], ["Si", 0.4995, 0.8342, 0.0546], ["Si", 0.4992, 0.3334, 0.0544], ["Si", 0.6658, 0.6664, 0.0547], ["Si", 0.8331, 1.0, 0.0552], ["Si", 0.666, 0.1664, 0.0545], ["Si", 0.8335, 0.5003, 0.0545], ["Si", 0.9995, 0.833, 0.0548], ["Si", 0.9989, 0.3333, 0.0553], ["C", 0.1667, 0.5, 0.0686], ["C", 0.3333, 0.8333, 0.0686], ["C", 0.1667, 1.0, 0.0686], ["C", 0.3333, 0.3333, 0.0686], ["C", 0.5, 0.6667, 0.0686], ["C", 0.5, 0.1667, 0.0686], ["C", 0.6667, 0.5, 0.0686], ["C", 0.8333, 0.8333, 0.0686], ["C", 0.6667, 1.0, 0.0686], ["C", 0.8333, 0.3333, 0.0686], ["C", 0.0, 0.6667, 0.0686], ["C", 0.0, 0.1667, 0.0686], ["Si", 0.1667, 0.5, 0.11], ["Si", 0.3333, 0.8333, 0.11], ["Si", 0.1667, 1.0, 0.11], ["Si", 0.3333, 0.3333, 0.11], ["Si", 0.5, 0.6667, 0.11], ["Si", 0.5, 0.1667, 0.11], ["Si", 0.6667, 0.5, 0.11], ["Si", 0.8333, 0.8333, 0.11], ["Si", 0.6667, 1.0, 0.11], ["Si", 0.8333, 0.3333, 0.11], ["Si", 0.0, 0.6667, 0.11], ["Si", 0.0, 0.1667, 0.11], ["C", 0.1667, 0.6667, 0.1238], ["C", 0.3333, 0.0, 0.1238], ["C", 0.1667, 0.1667, 0.1238], ["C", 0.3333, 0.5, 0.1238], ["C", 0.5, 0.8333, 0.1238], ["C", 0.5, 0.3333, 0.1238], ["C", 0.6667, 0.6667, 0.1238], ["C", 0.8333, 0.0, 0.1238], ["C", 0.6667, 0.1667, 0.1238], ["C", 0.8333, 0.5, 0.1238], ["C", 0.0, 0.8333, 0.1238], ["C", 0.0, 0.3333, 0.1238], ["Si", 0.1667, 0.6667, 0.165], ["Si", 0.3333, 0.0, 0.165], ["Si", 0.1667, 0.1667, 0.165], ["Si", 0.3333, 0.5, 0.165], ["Si", 0.5, 0.8333, 0.165], ["Si", 0.5, 0.3333, 0.165], ["Si", 0.6667, 0.6667, 0.165], ["Si", 0.8333, 0.0, 0.165], ["Si", 0.6667, 0.1667, 0.165], ["Si", 0.8333, 0.5, 0.165], ["Si", 0.0, 0.8333, 0.165], ["Si", 0.0, 0.3333, 0.165], ["C", 1.0, 0.5, 0.1786], ["C", 0.1667, 0.8333, 0.1786], ["C", 0.0, 0.0, 0.1786], ["C", 0.1667, 0.3333, 0.1786], ["C", 0.3333, 0.6667, 0.1786], ["C", 0.3333, 0.1667, 0.1786], ["C", 0.5, 0.5, 0.1786], ["C", 0.6667, 0.8333, 0.1786], ["C", 0.5, 1.0, 0.1786], ["C", 0.6667, 0.3333, 0.1786], ["C", 0.8333, 0.6667, 0.1786], ["C", 0.8333, 0.1667, 0.1786], ["Si", 1.0, 0.5, 0.22], ["Si", 0.1667, 0.8333, 0.22], ["Si", 0.0, 0.0, 0.22], ["Si", 0.1667, 0.3333, 0.22], ["Si", 0.3333, 0.6667, 0.22], ["Si", 0.3333, 0.1667, 0.22], ["Si", 0.5, 0.5, 0.22], ["Si", 0.6667, 0.8333, 0.22], ["Si", 0.5, 1.0, 0.22], ["Si", 0.6667, 0.3333, 0.22], ["Si", 0.8333, 0.6667, 0.22], ["Si", 0.8333, 0.1667, 0.22], ["C", 0.1667, 0.6667, 0.2337], ["C", 0.3333, 0.0, 0.2337], ["C", 0.1667, 0.1667, 0.2337], ["C", 0.3333, 0.5, 0.2337], ["C", 0.5, 0.8333, 0.2337], ["C", 0.5, 0.3333, 0.2337], ["C", 0.6667, 0.6667, 0.2337], ["C", 0.8333, 0.0, 0.2337], ["C", 0.6667, 0.1667, 0.2337], ["C", 0.8333, 0.5, 0.2337], ["C", 0.0, 0.8333, 0.2337], ["C", 0.0, 0.3333, 0.2337], ["H", 0.1667, 0.6667, 0.2571], ["H", 0.3333, 0.0, 0.2571], ["H", 0.1667, 0.1667, 0.2571], ["H", 0.3333, 0.5, 0.2571], ["H", 0.5, 0.8333, 0.2571], ["H", 0.5, 0.3333, 0.2571], ["H", 0.6667, 0.6667, 0.2571], ["H", 0.8333, 0.0, 0.2571], ["H", 0.6667, 0.1667, 0.2571], ["H", 0.8333, 0.5, 0.2571], ["H", 0.0, 0.8333, 0.2571], ["H", 0.0, 0.3333, 0.2571], ["N", 0.8864, 0.1985, 0.7412], ["Ga", 0.9881, 0.7688, 0.6575], ["N", 0.5046, 0.7314, 0.6893], ["O", 0.2386, 0.5079, 0.8283], ["N", 0.8271, 0.4728, 0.7445], ["N", 0.3242, 0.176, 0.958], ["O", 0.3616, 0.8154, 0.844], ["Ga", 0.2369, 0.422, 0.8756], ["Ga", 0.3198, 0.8237, 0.9455], ["N", 0.9882, 0.4762, 0.9613], ["Ga", 0.0696, 0.9358, 0.7769], ["O", 0.4862, 0.5022, 0.962], ["Ga", 0.5031, 0.1769, 0.946], ["O", 0.5556, 0.3311, 0.8121], ["Ga", 0.5384, 0.1019, 0.8764], ["O", 0.889, 0.053, 0.8583], ["Ga", 0.0457, 0.4573, 0.8271], ["N", 0.7205, 0.2567, 0.8592], ["Ga", 0.2024, 0.7367, 0.7694], ["Ga", 0.7303, 0.3326, 0.8209], ["Ga", 0.2011, 0.0664, 0.8709], ["O", 0.9083, 0.7949, 0.8027], ["Ga", 0.5078, 0.847, 0.6568], ["Ga", 0.8727, 0.2155, 0.8721], ["N", 0.2818, 0.1284, 0.6893], ["Ga", 0.2931, 0.9338, 0.8295], ["Sc", 0.3712, 0.5362, 0.6628], ["O", 0.0284, 0.7428, 0.758], ["O", 0.5985, 0.9816, 0.7424], ["N", 0.3872, 0.102, 0.8549], ["O", 0.2629, 0.7875, 0.9083], ["Sc", 0.0038, 0.3153, 0.9394], ["Ga", 0.2238, 0.7182, 0.6922], ["Ga", 0.7893, 0.3373, 0.6582], ["N", 0.0694, 0.7572, 0.6948], ["O", 0.7762, 0.5004, 0.6864], ["Ga", 0.4774, 0.7999, 0.7261], ["O", 0.0957, 0.5107, 0.7727], ["Ga", 0.0683, 0.3786, 0.6602], ["O", 0.1693, 0.853, 0.9626], ["O", 0.3252, 0.1581, 0.6333], ["O", 0.8222, 0.6627, 0.6354], ["O", 0.7573, 0.2459, 0.7876], ["O", 0.8264, 0.7448, 0.8624], ["O", 0.3624, 0.6852, 0.634], ["N", 0.6605, 0.2133, 0.6913], ["O", 0.3477, 0.4029, 0.7872], ["O", 0.9955, 0.9981, 0.9647], ["Ga", 0.0482, 0.1939, 0.7228], ["Ga", 0.7149, 0.7218, 0.9417], ["Ga", 0.9165, 0.3711, 0.7591], ["O", 0.9507, 0.9038, 0.6784], ["Ga", 0.3886, 0.7784, 0.8839], ["O", 0.6823, 0.5914, 0.7803], ["Ga", 0.5198, 0.4092, 0.7785], ["O", 0.5164, 0.5269, 0.6324], ["Ga", 0.9312, 0.0707, 0.8191], ["N", 0.0336, 0.0025, 0.737], ["O", 0.1001, 0.0915, 0.8023], ["O", 0.8272, 0.1624, 0.6359], ["O", 0.2076, 0.3609, 0.9146], ["O", 0.8509, 0.5206, 0.9064], ["O", 0.4942, 0.6439, 0.7442], ["O", 0.5527, 0.227, 0.9077], ["O", 0.2357, 0.9102, 0.7902], ["Ga", 0.2029, 0.3022, 0.8149], ["O", 0.6644, 0.3362, 0.9635], ["N", 0.205, 0.3545, 0.6363], ["Ga", 0.364, 0.2969, 0.7131], ["O", 0.279, 0.7267, 0.7325], ["N", 0.4992, 0.0014, 0.9587], ["N", 0.0824, 0.0044, 0.9032], ["O", 0.0433, 0.3938, 0.8674], ["Ga", 0.8646, 0.6013, 0.7797], ["Sc", 0.2925, 0.5219, 0.7597], ["Ga", 0.8715, 0.0336, 0.6585], ["O", 0.506, 0.3215, 0.742], ["Ga", 0.1822, 0.1812, 0.6565], ["O", 0.6812, 0.867, 0.6355], ["N", 0.2561, 0.2731, 0.8534], ["O", 0.8321, 0.1545, 0.9645], ["Ga", 0.1295, 0.9591, 0.7048], ["N", 0.9722, 0.4658, 0.6407], ["O", 0.0071, 0.2713, 0.8118], ["Ga", 0.6127, 0.665, 0.8708], ["O", 0.7607, 0.9753, 0.6949], ["N", 0.819, 0.6584, 0.962], ["O", 0.1189, 0.8784, 0.8481], ["Sc", 0.687, 0.9946, 0.9319], ["O", 0.3853, 0.8973, 0.6813], ["N", 0.0305, 0.202, 0.681], ["Ga", 0.9067, 0.6326, 0.7176], ["N", 0.9094, 0.5331, 0.8189], ["Ga", 0.8559, 0.5202, 0.9455], ["Ga", 0.7103, 0.7518, 0.8038], ["Ga", 0.7289, 0.1124, 0.7126], ["O", 0.1584, 0.3261, 0.9677], ["O", 0.1511, 0.8386, 0.6348], ["O", 0.8487, 0.1704, 0.9106], ["Ga", 0.4476, 0.3068, 0.847], ["O", 0.775, 0.9572, 0.7943], ["O", 0.5561, 0.9571, 0.8936], ["O", 0.7684, 0.7019, 0.7219], ["Ga", 0.5753, 0.6216, 0.7096], ["N", 0.4905, 0.4491, 0.6879], ["O", 0.3303, 0.6767, 0.964], ["Sc", 0.4469, 0.105, 0.6634], ["O", 0.1969, 0.5361, 0.6845], ["N", 0.7036, 0.8027, 0.9064], ["O", 0.4026, 0.6115, 0.8811], ["Ga", 0.7421, 0.0771, 0.771], ["O", 0.5056, 0.9981, 0.6332], ["O", 0.2345, 0.342, 0.732], ["N", 0.575, 0.7006, 0.8319], ["O", 0.6676, 0.8403, 0.9644], ["O", 0.3584, 0.7193, 0.7847], ["N", 0.6307, 0.3208, 0.6369], ["Ga", 0.6308, 0.4793, 0.6567], ["Ga", 0.6697, 0.3587, 0.7179], ["Ga", 0.9462, 0.7178, 0.8387], ["O", 0.5817, 0.4595, 0.8706], ["Ga", 0.6982, 0.3927, 0.8874], ["O", 0.0136, 0.0316, 0.6323], ["Ga", 0.8919, 0.9072, 0.8881], ["Ga", 0.4028, 0.6902, 0.8221], ["Ga", 0.1383, 0.003, 0.9417], ["Ga", 0.317, 0.3538, 0.945], ["Ga", 0.858, 0.8948, 0.7143]]}, "structure_after_r2scan": {"lattice_angstrom": [[9.228, 5.328, 0.0], [-9.228, 5.328, 0.0], [0.0, 0.0, 45.789]], "sites_fractional": [["Si", 0.9946, 0.4898, 0.6029], ["Si", 0.1651, 0.8323, 0.5997], ["Si", 0.0044, 0.0055, 0.5967], ["Si", 0.1763, 0.3371, 0.5992], ["Si", 0.3392, 0.6699, 0.5985], ["Si", 0.3337, 0.165, 0.5975], ["Si", 0.5036, 0.504, 0.5971], ["Si", 0.672, 0.8387, 0.5993], ["Si", 0.5027, 0.9992, 0.5974], ["Si", 0.6591, 0.3296, 0.5993], ["Si", 0.8322, 0.6646, 0.5989], ["Si", 0.8339, 0.1656, 0.5991], ["C", 0.165, 0.6629, 0.5876], ["C", 0.3339, 0.9975, 0.585], ["C", 0.1709, 0.1691, 0.5839], ["C", 0.3372, 0.5039, 0.5843], ["C", 0.5042, 0.8346, 0.5844], ["C", 0.4985, 0.3339, 0.5843], ["C", 0.6705, 0.6709, 0.585], ["C", 0.8355, 0.0018, 0.5846], ["C", 0.6684, 0.1679, 0.5851], ["C", 0.8323, 0.4971, 0.5865], ["C", 0.9994, 0.8333, 0.5854], ["C", 0.0031, 0.3317, 0.5863], ["Si", 0.1656, 0.6651, 0.5448], ["Si", 0.3331, 0.9991, 0.5436], ["Si", 0.1676, 0.1676, 0.5432], ["Si", 0.3337, 0.5005, 0.5434], ["Si", 0.5009, 0.8333, 0.5434], ["Si", 0.4997, 0.3334, 0.5434], ["Si", 0.6676, 0.668, 0.5436], ["Si", 0.8333, 0.0003, 0.5434], ["Si", 0.6674, 0.1674, 0.5437], ["Si", 0.8335, 0.4991, 0.5444], ["Si", 0.9996, 0.8329, 0.5438], ["Si", 0.0007, 0.3333, 0.5444], ["C", 0.1667, 0.5, 0.5299], ["C", 0.3333, 0.8333, 0.5299], ["C", 0.1667, 1.0, 0.5299], ["C", 0.3333, 0.3333, 0.5299], ["C", 0.5, 0.6667, 0.5299], ["C", 0.5, 0.1667, 0.5299], ["C", 0.6667, 0.5, 0.5299], ["C", 0.8333, 0.8333, 0.5299], ["C", 0.6667, 1.0, 0.5299], ["C", 0.8333, 0.3333, 0.5299], ["C", 0.0, 0.6667, 0.5299], ["C", 0.0, 0.1667, 0.5299], ["Si", 0.1667, 0.5, 0.4885], ["Si", 0.3333, 0.8333, 0.4885], ["Si", 0.1667, 1.0, 0.4885], ["Si", 0.3333, 0.3333, 0.4885], ["Si", 0.5, 0.6667, 0.4885], ["Si", 0.5, 0.1667, 0.4885], ["Si", 0.6667, 0.5, 0.4885], ["Si", 0.8333, 0.8333, 0.4885], ["Si", 0.6667, 1.0, 0.4885], ["Si", 0.8333, 0.3333, 0.4885], ["Si", 0.0, 0.6667, 0.4885], ["Si", 0.0, 0.1667, 0.4885], ["C", 0.1667, 0.6667, 0.4747], ["C", 0.3333, 0.0, 0.4747], ["C", 0.1667, 0.1667, 0.4747], ["C", 0.3333, 0.5, 0.4747], ["C", 0.5, 0.8333, 0.4747], ["C", 0.5, 0.3333, 0.4747], ["C", 0.6667, 0.6667, 0.4747], ["C", 0.8333, 0.0, 0.4747], ["C", 0.6667, 0.1667, 0.4747], ["C", 0.8333, 0.5, 0.4747], ["C", 0.0, 0.8333, 0.4747], ["C", 0.0, 0.3333, 0.4747], ["Si", 0.1667, 0.6667, 0.4335], ["Si", 0.3333, 0.0, 0.4335], ["Si", 0.1667, 0.1667, 0.4335], ["Si", 0.3333, 0.5, 0.4335], ["Si", 0.5, 0.8333, 0.4335], ["Si", 0.5, 0.3333, 0.4335], ["Si", 0.6667, 0.6667, 0.4335], ["Si", 0.8333, 0.0, 0.4335], ["Si", 0.6667, 0.1667, 0.4335], ["Si", 0.8333, 0.5, 0.4335], ["Si", 0.0, 0.8333, 0.4335], ["Si", 0.0, 0.3333, 0.4335], ["C", 1.0, 0.5, 0.4199], ["C", 0.1667, 0.8333, 0.4199], ["C", 0.0, 0.0, 0.4199], ["C", 0.1667, 0.3333, 0.4199], ["C", 0.3333, 0.6667, 0.4199], ["C", 0.3333, 0.1667, 0.4199], ["C", 0.5, 0.5, 0.4199], ["C", 0.6667, 0.8333, 0.4199], ["C", 0.5, 1.0, 0.4199], ["C", 0.6667, 0.3333, 0.4199], ["C", 0.8333, 0.6667, 0.4199], ["C", 0.8333, 0.1667, 0.4199], ["Si", 1.0, 0.5, 0.3785], ["Si", 0.1667, 0.8333, 0.3785], ["Si", 0.0, 0.0, 0.3785], ["Si", 0.1667, 0.3333, 0.3785], ["Si", 0.3333, 0.6667, 0.3785], ["Si", 0.3333, 0.1667, 0.3785], ["Si", 0.5, 0.5, 0.3785], ["Si", 0.6667, 0.8333, 0.3785], ["Si", 0.5, 1.0, 0.3785], ["Si", 0.6667, 0.3333, 0.3785], ["Si", 0.8333, 0.6667, 0.3785], ["Si", 0.8333, 0.1667, 0.3785], ["C", 0.1667, 0.6667, 0.3648], ["C", 0.3333, 0.0, 0.3648], ["C", 0.1667, 0.1667, 0.3648], ["C", 0.3333, 0.5, 0.3648], ["C", 0.5, 0.8333, 0.3648], ["C", 0.5, 0.3333, 0.3648], ["C", 0.6667, 0.6667, 0.3648], ["C", 0.8333, 0.0, 0.3648], ["C", 0.6667, 0.1667, 0.3648], ["C", 0.8333, 0.5, 0.3648], ["C", 0.0, 0.8333, 0.3648], ["C", 0.0, 0.3333, 0.3648], ["H", 0.1667, 0.6667, 0.3414], ["H", 0.3333, 0.0, 0.3414], ["H", 0.1667, 0.1667, 0.3414], ["H", 0.3333, 0.5, 0.3414], ["H", 0.5, 0.8333, 0.3414], ["H", 0.5, 0.3333, 0.3414], ["H", 0.6667, 0.6667, 0.3414], ["H", 0.8333, 0.0, 0.3414], ["H", 0.6667, 0.1667, 0.3414], ["H", 0.8333, 0.5, 0.3414], ["H", 0.0, 0.8333, 0.3414], ["H", 0.0, 0.3333, 0.3414], ["Si", 0.9981, 0.4951, 0.9985], ["Si", 0.1626, 0.8334, 0.9997], ["Si", 0.9961, 0.9983, 0.0001], ["Si", 0.1626, 0.3313, 0.003], ["Si", 0.3306, 0.6662, 0.9995], ["Si", 0.3286, 0.1666, 0.9987], ["Si", 0.4972, 0.501, 0.9989], ["Si", 0.6647, 0.8335, 0.0007], ["Si", 0.4995, 0.9982, 0.9982], ["Si", 0.6666, 0.334, 0.9999], ["Si", 0.8294, 0.6642, 0.9989], ["Si", 0.8312, 0.1636, 0.0004], ["C", 0.1637, 0.6664, 0.0129], ["C", 0.3324, 0.0008, 0.0123], ["C", 0.1646, 0.1643, 0.0141], ["C", 0.3322, 0.5003, 0.0137], ["C", 0.4983, 0.8333, 0.0134], ["C", 0.4973, 0.3333, 0.0123], ["C", 0.6635, 0.6656, 0.0131], ["C", 0.831, 0.9982, 0.0142], ["C", 0.6642, 0.1655, 0.013], ["C", 0.8325, 0.4993, 0.0133], ["C", 0.9968, 0.8316, 0.0133], ["C", 0.9965, 0.3306, 0.0146], ["Si", 0.1657, 0.6665, 0.0544], ["Si", 0.3335, 0.0004, 0.0544], ["Si", 0.1666, 0.1656, 0.0552], ["Si", 0.3338, 0.5007, 0.055], ["Si", 0.4997, 0.8338, 0.0547], ["Si", 0.4991, 0.3332, 0.0544], ["Si", 0.6659, 0.6661, 0.0547], ["Si", 0.8331, 0.9996, 0.0551], ["Si", 0.666, 0.1661, 0.0546], ["Si", 0.8336, 0.5, 0.0545], ["Si", 0.9993, 0.8325, 0.0547], ["Si", 0.9989, 0.3329, 0.0553], ["C", 0.1667, 0.5, 0.0686], ["C", 0.3333, 0.8333, 0.0686], ["C", 0.1667, 1.0, 0.0686], ["C", 0.3333, 0.3333, 0.0686], ["C", 0.5, 0.6667, 0.0686], ["C", 0.5, 0.1667, 0.0686], ["C", 0.6667, 0.5, 0.0686], ["C", 0.8333, 0.8333, 0.0686], ["C", 0.6667, 1.0, 0.0686], ["C", 0.8333, 0.3333, 0.0686], ["C", 0.0, 0.6667, 0.0686], ["C", 0.0, 0.1667, 0.0686], ["Si", 0.1667, 0.5, 0.11], ["Si", 0.3333, 0.8333, 0.11], ["Si", 0.1667, 1.0, 0.11], ["Si", 0.3333, 0.3333, 0.11], ["Si", 0.5, 0.6667, 0.11], ["Si", 0.5, 0.1667, 0.11], ["Si", 0.6667, 0.5, 0.11], ["Si", 0.8333, 0.8333, 0.11], ["Si", 0.6667, 1.0, 0.11], ["Si", 0.8333, 0.3333, 0.11], ["Si", 0.0, 0.6667, 0.11], ["Si", 0.0, 0.1667, 0.11], ["C", 0.1667, 0.6667, 0.1238], ["C", 0.3333, 0.0, 0.1238], ["C", 0.1667, 0.1667, 0.1238], ["C", 0.3333, 0.5, 0.1238], ["C", 0.5, 0.8333, 0.1238], ["C", 0.5, 0.3333, 0.1238], ["C", 0.6667, 0.6667, 0.1238], ["C", 0.8333, 0.0, 0.1238], ["C", 0.6667, 0.1667, 0.1238], ["C", 0.8333, 0.5, 0.1238], ["C", 0.0, 0.8333, 0.1238], ["C", 0.0, 0.3333, 0.1238], ["Si", 0.1667, 0.6667, 0.165], ["Si", 0.3333, 0.0, 0.165], ["Si", 0.1667, 0.1667, 0.165], ["Si", 0.3333, 0.5, 0.165], ["Si", 0.5, 0.8333, 0.165], ["Si", 0.5, 0.3333, 0.165], ["Si", 0.6667, 0.6667, 0.165], ["Si", 0.8333, 0.0, 0.165], ["Si", 0.6667, 0.1667, 0.165], ["Si", 0.8333, 0.5, 0.165], ["Si", 0.0, 0.8333, 0.165], ["Si", 0.0, 0.3333, 0.165], ["C", 1.0, 0.5, 0.1786], ["C", 0.1667, 0.8333, 0.1786], ["C", 0.0, 0.0, 0.1786], ["C", 0.1667, 0.3333, 0.1786], ["C", 0.3333, 0.6667, 0.1786], ["C", 0.3333, 0.1667, 0.1786], ["C", 0.5, 0.5, 0.1786], ["C", 0.6667, 0.8333, 0.1786], ["C", 0.5, 1.0, 0.1786], ["C", 0.6667, 0.3333, 0.1786], ["C", 0.8333, 0.6667, 0.1786], ["C", 0.8333, 0.1667, 0.1786], ["Si", 1.0, 0.5, 0.22], ["Si", 0.1667, 0.8333, 0.22], ["Si", 0.0, 0.0, 0.22], ["Si", 0.1667, 0.3333, 0.22], ["Si", 0.3333, 0.6667, 0.22], ["Si", 0.3333, 0.1667, 0.22], ["Si", 0.5, 0.5, 0.22], ["Si", 0.6667, 0.8333, 0.22], ["Si", 0.5, 1.0, 0.22], ["Si", 0.6667, 0.3333, 0.22], ["Si", 0.8333, 0.6667, 0.22], ["Si", 0.8333, 0.1667, 0.22], ["C", 0.1667, 0.6667, 0.2337], ["C", 0.3333, 0.0, 0.2337], ["C", 0.1667, 0.1667, 0.2337], ["C", 0.3333, 0.5, 0.2337], ["C", 0.5, 0.8333, 0.2337], ["C", 0.5, 0.3333, 0.2337], ["C", 0.6667, 0.6667, 0.2337], ["C", 0.8333, 0.0, 0.2337], ["C", 0.6667, 0.1667, 0.2337], ["C", 0.8333, 0.5, 0.2337], ["C", 0.0, 0.8333, 0.2337], ["C", 0.0, 0.3333, 0.2337], ["H", 0.1667, 0.6667, 0.2571], ["H", 0.3333, 0.0, 0.2571], ["H", 0.1667, 0.1667, 0.2571], ["H", 0.3333, 0.5, 0.2571], ["H", 0.5, 0.8333, 0.2571], ["H", 0.5, 0.3333, 0.2571], ["H", 0.6667, 0.6667, 0.2571], ["H", 0.8333, 0.0, 0.2571], ["H", 0.6667, 0.1667, 0.2571], ["H", 0.8333, 0.5, 0.2571], ["H", 0.0, 0.8333, 0.2571], ["H", 0.0, 0.3333, 0.2571], ["N", 0.8897, 0.1855, 0.7414], ["Ga", 0.9894, 0.7542, 0.6579], ["N", 0.5091, 0.7234, 0.6897], ["O", 0.2393, 0.4874, 0.8275], ["N", 0.8301, 0.4588, 0.7445], ["N", 0.3248, 0.1719, 0.958], ["O", 0.3598, 0.7947, 0.8449], ["Ga", 0.2352, 0.4013, 0.8752], ["Ga", 0.3196, 0.8183, 0.9458], ["N", 0.9887, 0.4733, 0.9616], ["Ga", 0.0697, 0.918, 0.7765], ["O", 0.4898, 0.5035, 0.9615], ["Ga", 0.5031, 0.1711, 0.9464], ["O", 0.5539, 0.305, 0.8123], ["Ga", 0.5367, 0.082, 0.8771], ["O", 0.8883, 0.0324, 0.8587], ["Ga", 0.0459, 0.4355, 0.8268], ["N", 0.7192, 0.2348, 0.8594], ["Ga", 0.2064, 0.7221, 0.7695], ["Ga", 0.7309, 0.313, 0.8213], ["Ga", 0.1963, 0.0453, 0.8707], ["O", 0.9072, 0.7742, 0.8025], ["Ga", 0.5106, 0.8409, 0.6571], ["Ga", 0.8713, 0.1932, 0.8723], ["N", 0.2814, 0.1198, 0.689], ["Ga", 0.2928, 0.914, 0.83], ["Sc", 0.3765, 0.53, 0.6625], ["O", 0.0295, 0.7271, 0.7584], ["O", 0.6045, 0.9702, 0.7428], ["N", 0.3851, 0.081, 0.8555], ["O", 0.2658, 0.7774, 0.9085], ["Sc", 0.0016, 0.3122, 0.9396], ["Ga", 0.229, 0.7127, 0.6927], ["Ga", 0.7872, 0.3111, 0.6558], ["N", 0.0714, 0.7463, 0.6952], ["O", 0.7756, 0.4972, 0.6878], ["Ga", 0.4813, 0.7886, 0.7269], ["O", 0.1007, 0.4971, 0.772], ["Ga", 0.0726, 0.3765, 0.6606], ["O", 0.1702, 0.8489, 0.9627], ["O", 0.3258, 0.1535, 0.6333], ["O", 0.8228, 0.6547, 0.6357], ["O", 0.763, 0.2306, 0.7881], ["O", 0.8264, 0.722, 0.8627], ["O", 0.3672, 0.6801, 0.6342], ["N", 0.6663, 0.2036, 0.6909], ["O", 0.3495, 0.3792, 0.7873], ["O", 0.9976, 0.9988, 0.9646], ["Ga", 0.0516, 0.1828, 0.7228], ["Ga", 0.6852, 0.6902, 0.9429], ["Ga", 0.9198, 0.3579, 0.7592], ["O", 0.953, 0.8926, 0.6783], ["Ga", 0.3903, 0.7604, 0.8849], ["O", 0.6807, 0.5672, 0.7814], ["Ga", 0.5208, 0.3842, 0.7786], ["O", 0.5195, 0.5191, 0.6328], ["Ga", 0.9316, 0.0499, 0.8197], ["N", 0.0374, 0.9912, 0.737], ["O", 0.1003, 0.069, 0.8031], ["O", 0.8242, 0.1568, 0.6359], ["O", 0.205, 0.3455, 0.9143], ["O", 0.8542, 0.4974, 0.9065], ["O", 0.4951, 0.631, 0.7446], ["O", 0.5518, 0.21, 0.9077], ["O", 0.2364, 0.8922, 0.7908], ["Ga", 0.2041, 0.28, 0.8149], ["O", 0.6626, 0.3319, 0.9635], ["N", 0.2066, 0.3501, 0.6367], ["Ga", 0.3666, 0.2867, 0.713], ["O", 0.2862, 0.7266, 0.7328], ["N", 0.4989, 0.9962, 0.959], ["N", 0.0789, 0.9821, 0.9034], ["O", 0.042, 0.3715, 0.8668], ["Ga", 0.8656, 0.5832, 0.7799], ["Sc", 0.2973, 0.5044, 0.7612], ["Ga", 0.8719, 0.0263, 0.6584], ["O", 0.5087, 0.3053, 0.7414], ["Ga", 0.1824, 0.175, 0.6564], ["O", 0.6837, 0.864, 0.6357], ["N", 0.2562, 0.2527, 0.8535], ["O", 0.8304, 0.1523, 0.9647], ["Ga", 0.1314, 0.9486, 0.7042], ["N", 0.9718, 0.4588, 0.641], ["O", 0.0099, 0.2507, 0.8114], ["Ga", 0.6123, 0.6433, 0.8708], ["O", 0.7646, 0.9663, 0.6949], ["N", 0.8161, 0.6525, 0.9615], ["O", 0.1174, 0.8591, 0.8481], ["Sc", 0.687, 0.9896, 0.9336], ["O", 0.389, 0.8912, 0.6813], ["N", 0.0313, 0.195, 0.6811], ["Ga", 0.9087, 0.6235, 0.7184], ["N", 0.9113, 0.5136, 0.8189], ["Ga", 0.8569, 0.517, 0.9455], ["Ga", 0.7094, 0.7311, 0.8035], ["Ga", 0.7318, 0.1019, 0.7129], ["O", 0.1601, 0.3271, 0.9674], ["O", 0.1525, 0.8344, 0.6352], ["O", 0.849, 0.1587, 0.9111], ["Ga", 0.4471, 0.2844, 0.8473], ["O", 0.7766, 0.9386, 0.7944], ["O", 0.5581, 0.94, 0.8945], ["O", 0.7716, 0.6951, 0.7237], ["Ga", 0.5797, 0.6121, 0.71], ["N", 0.4929, 0.44, 0.6882], ["O", 0.3313, 0.6727, 0.9642], ["Sc", 0.4461, 0.0977, 0.6629], ["O", 0.2028, 0.5313, 0.6848], ["N", 0.6946, 0.772, 0.9062], ["O", 0.3986, 0.5911, 0.8807], ["Ga", 0.7495, 0.063, 0.7712], ["O", 0.5065, 0.993, 0.6333], ["O", 0.2373, 0.332, 0.732], ["N", 0.5752, 0.681, 0.8321], ["O", 0.6659, 0.8334, 0.9644], ["O", 0.36, 0.7029, 0.7854], ["N", 0.6314, 0.3122, 0.637], ["Ga", 0.6357, 0.4714, 0.6571], ["Ga", 0.6749, 0.3491, 0.7172], ["Ga", 0.9461, 0.6975, 0.8386], ["O", 0.5831, 0.4386, 0.8702], ["Ga", 0.7006, 0.3729, 0.8872], ["O", 0.0135, 0.0304, 0.6324], ["Ga", 0.8865, 0.8766, 0.89], ["Ga", 0.4033, 0.6719, 0.8228], ["Ga", 0.1372, 0.9964, 0.9422], ["Ga", 0.3155, 0.3466, 0.9451], ["Ga", 0.8615, 0.8853, 0.7141]]}, "definitions": "The barrier for holes is the channel's valence edge less the insulator's, and that for electrons is the insulator's conduction edge less the channel's. By our own rule, the glass's valence edge passes over one filled level for every 20 anions, which in oxides usually puts it 0.2 to 0.7 eV under the highest, and with nitrogen can put it further. Its conduction edge passes over up to as many empty levels that are spread over fewer than ten atoms.", "run_times": ["r²SCAN and HSE06 on the channel's crystal (8 atoms): 8 s on 16 vCPUs (Intel Xeon).", "melt, quench and vibrations of the glass with PET-MAD, 6 runs (129 atoms): 952 to 2,418 s each on 4 vCPUs (AMD EPYC, Intel Xeon).", "r²SCAN relaxation of the glass in the DFT code, 6 runs (129 atoms): 241 to 746 s each on 16 vCPUs (AMD EPYC, Intel Xeon).", "levels of the glass in the DFT code, once with HSE06 and twice with dielectric-dependent PBE0, 6 runs (129 atoms): 669 to 1,073 s each on 16 vCPUs (AMD EPYC, Intel Xeon).", "melt and quench of the insulator on the channel with PET-MAD, 10 runs (296 atoms): 931 to 2,031 s each on 16 vCPUs (AMD EPYC, Intel Xeon).", "r²SCAN relaxation of the stack in the DFT code, 10 runs (392 atoms): 174 to 614 s each on 16 vCPUs (AMD EPYC, Intel Xeon)."]}